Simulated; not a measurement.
{"formula": "PbZrO3", "space_group": "Amm2", "property": "refractive index and optical absorption", "method": {"name": "r²SCAN by independent particles, moved to HSE06's gap, without excitons, local fields, phonons or spin–orbit coupling", "program": "dft", "known_error": "In our tests on 54 crystals with direct gaps over 1.2 eV, it missed the refractive index measured below the gap by 3% on average, while Abbe numbers were about a quarter too high, and absorption near the edge was often only half the measured."}, "notes": ["If p, d or f levels of Pb form a band edge, spin–orbit coupling mixes them, which can shrink the spread between polarisations.", "The onsets share the error of HSE06's gap. In our tests on 56 compounds of Tl, Pb or Bi, HSE06 without spin–orbit coupling missed the measured gap by 0.5 eV on average, and was usually too wide.", "Coordinates of k are in the reciprocal axes of the conventional cell.", "The remaining notes are on the crystal's structure and ground state.", "A real form can lie above another if it is made at high pressure or temperature. DFT can also misrank two forms, as r²SCAN puts rutile above anatase, and hcp Co above bcc.", "The gap in r²SCAN is typically 20 to 30% too narrow, by our tests.", "With spin–orbit coupling a gap in r²SCAN is usually too narrow, so it needn't be nearer the real one than the gap without."], "caution": "Some of these results are doubtful; see the notes after them.", "values": {"refractive_index_at_long_wavelengths": 2.29, "electronic_permittivity": 5.24, "refractive_index_at_589_nm": 2.37, "refractive_index_at_589_nm_by_polarisation": {"along a": 2.39, "along b": 2.38, "along c": 2.34}, "birefringence_at_long_wavelengths": 0.045, "birefringence_at_589_nm": 0.051, "abbe_number": 23, "onset_of_direct_absorption_at_1_per_μm_eV": 4.01, "onset_above_band_gap_eV": 0.32, "onset_of_direct_absorption_at_10_per_μm_eV": 4.71, "direct_absorption_at_589_nm_per_μm": 0, "efficiency_of_an_ideal_solar_cell_0.5_μm_thick_by_direct_absorption_percent": 0.0}, "measured": ["Measured on PbZrO3 (Pbam): electronic permittivity 4.8.", "Measured on PbZrO3 (Pbam): refractive index 2.2 (at 589 nm, greatest principal value).", "Measured on PbZrO3 (Pbam): refractive index 2.18 (at 589 nm, middle principal value).", "Measured on PbZrO3 (Pbam): refractive index 2.16 (at 589 nm, least principal value)."], "structure": {"cell": {"a": 4.134, "b": 5.894, "c": 6.024}, "sites": [["Pb", "2a", 0, 0, 0], ["Zr", "2b", 0.5, 0, 0.4408], ["O", "2a", 0, 0, 0.3889], ["O", "4e", 0.5, 0.2342, 0.1517]], "relaxed_in": "r²SCAN", "starting_structure": "a calculated one from the Materials Project"}, "ground_state": {"method": "r²SCAN", "program": "dft", "energy_above_hull_meV_per_atom": 41, "magnetic_order": "none"}, "notes_on_the_results": {"notes": ["Every transition is moved up by 0.62 eV, which makes the least direct gap 3.99 eV, as in HSE06. The band gap in HSE06 is 3.69 eV, and without phonons nothing is absorbed between the two.", "The transition across r²SCAN's least direct gap, at the zone-boundary point k = (0, 0.5, 0.5), is allowed: its Kane energy 2|p|²/m is 3.2 eV, as a mean over polarisations (0.00 along a, 4.9 along b and 4.6 along c).", "Some polarisation reaches 1 per μm at 3.99 eV, and at 4.27 eV all of them do, a spread of 0.28 eV. By axis, it is first reached at 4.27 eV along a, 3.99 eV along b and 4.00 eV along c.", "Up to 11 eV, the mean ε₂, smoothed, has peaks of 11 at 6.9 eV and 4.8 at 9.8 eV.", "Spin–orbit coupling, which is left out, narrows the least direct gap by 0.27 eV, and may move the onsets by as much.", "The remaining notes are on the crystal's structure and ground state.", "Another structure of this formula, a measured one (COD 2003071) in space group Pbam, lies 7 meV per atom below the crystal."]}, "run_times": {"this_property": ["HSE06 single point with band energies (5 atoms, 105 k-points, bands at 4 k-points): 31 s on 16 vCPUs (Intel Xeon).", "r²SCAN single point with independent-particle optics, 2 runs (5 atoms, 240 k-points): 8 s (1 k-point for the optics, 14 empty bands) and 1.9 min (22 empty bands) on 4 vCPUs (Intel Xeon).", "Together these used 16 vCPU-minutes."]}}